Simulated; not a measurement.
{"formula": "SrIrPdSn2", "space_group": "P4/nmm", "property": "Mössbauer parameters", "of": {"nucleus": "193Ir"}, "method": {"name": "r²SCAN", "program": "dft", "known_error": "These runs use's own PAW data, which differ from the ground state's."}, "notes": ["Spin–orbit coupling is left out, which can move the gradients at and beside Ir and Sn. In our tests it moved some heavy elements' by next to nothing, and Bi's in Bi₂Se₃ by over half.", "The line was fitted to shifts from −2.26 to +0.26 mm/s, so one outside that range may be further off."], "structure": {"origin_choice": 2, "cell": {"a": 4.713, "c": 10.296}, "sites": [["Sr", "2c", 0.25, 0.25, 0.2457], ["Ir", "2c", 0.25, 0.25, 0.6258], ["Pd", "2a", 0.75, 0.25, 0], ["Sn", "2b", 0.75, 0.25, 0.5], ["Sn", "2c", 0.25, 0.25, 0.8774]], "relaxed_in": "r²SCAN", "starting_structure": "a calculated one from the Open Quantum Materials Database"}, "values": {"sites": {"Ir": {"isomer_shift_mm_per_s": 0.28, "quadrupole_splitting_mm_per_s": -0.3, "Vzz_1e21_V_per_m2": -1.98, "asymmetry": 0, "Vzz_axis": "along c (towards a neighbouring Sn)"}}}, "ground_state": {"method": "r²SCAN", "program": "dft", "energy_above_hull_meV_per_atom": 0, "magnetic_order": "none"}, "notes_on_the_results": {"notes": ["The parameters are for atoms at rest. Velocities are for the γ ray of 73 keV. The splitting has the sign of eQVzz, for the ground level's tabulated quadrupole moment Q of +751 mb (Stone, IAEA, INDC(NDS)-0833, 2021).", "At Ir, a coarser mesh of k-points changes the quadrupole splitting by 0.03 mm/s.", "By Löwdin's projections in the DFT code, Ir's d orbitals hold 8.25 electrons, and dxy + dx²−y² − (dxz + dyz)/2 − dz² is −0.01, with z along the axis of Vzz. These counts move charge from anions to cations, so they compare only between sites with like neighbours, and to about 0.03 electron. A positive imbalance makes Vzz more positive, but uneven p orbitals, which aren't counted, often outweigh it.", "The isomer shift is against Ir metal, from the density at the nucleus by a straight line that is fitted to the measured shifts of 7 sites. So few sites make the known error itself unsure, and five of them are complex ions, which we calculated in salts of our own choice."]}, "run_times": {"this_property": ["r²SCAN single point with electric field gradients (10 atoms, 1,690 k-points): 72 s on 4 vCPUs (Intel Xeon).", "r²SCAN single point with electric field gradients on a coarser k-mesh as a check (10 atoms, 784 k-points): 70 s on 4 vCPUs (Intel Xeon).", "r²SCAN single point (10 atoms, 384 k-points): 27 s on 4 vCPUs (AMD EPYC).", "Together these used 11 vCPU-minutes."]}}